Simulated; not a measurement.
{"formula": "Y6Zn5Sn", "space_group": "Cmmm", "property": "electric field gradients and quadrupole couplings", "method": {"name": "r²SCAN", "program": "dft", "known_error": "In our tests on 74 crystals, 83 quadrupole couplings of various elements lay typically 10% from the measured ones, and within 25% four times in five, though small ones can be far off."}, "notes": ["The gradients are for atoms at rest. Vzz is the tensor's principal value of largest size. A coupling is the size of eQVzz/h, for the isotope's tabulated quadrupole moment Q (Stone, IAEA, INDC(NDS)-0833, 2021). A site's number counts its element's sites in the structure's order.", "Spin–orbit coupling is left out, which can move the gradients at and beside Sn. In our tests it moved some heavy elements' by next to nothing, and Bi's in Bi₂Se₃ by over half."], "caution": "Some of these results are doubtful; see the notes after them.", "values": {"sites": {"Y1": {"Vzz_1e21_V_per_m2": -0.57, "asymmetry": 0.06}, "Y2": {"Vzz_1e21_V_per_m2": 0.48, "asymmetry": 0.57}, "Zn1": {"Vzz_1e21_V_per_m2": 3.87, "asymmetry": 0.29, "Vzz_axis": "along c", "isotope": "67Zn", "quadrupole_coupling_size_MHz": 11.4, "highest_NQR_line_MHz": 3.37}, "Zn2": {"Vzz_1e21_V_per_m2": -0.62, "asymmetry": 0.8, "Vzz_axis": "along b", "isotope": "67Zn", "quadrupole_coupling_size_MHz": 1.84, "highest_NQR_line_MHz": 0.503}, "Zn3": {"Vzz_1e21_V_per_m2": -1.68, "asymmetry": 0.77, "Vzz_axis": "along c", "isotope": "67Zn", "quadrupole_coupling_size_MHz": 4.96, "highest_NQR_line_MHz": 1.36}, "Sn": {"Vzz_1e21_V_per_m2": -2.23, "asymmetry": 0.55}}}, "structure": {"cell": {"a": 5.086, "b": 15.332, "c": 7.188}, "sites": [["Y", "4k", 0, 0, 0.2423], ["Y", "8n", 0, 0.3296, 0.2437], ["Zn", "2b", 0.5, 0, 0], ["Zn", "4i", 0, 0.1653, 0], ["Zn", "4j", 0, 0.1749, 0.5], ["Sn", "2c", 0.5, 0, 0.5]], "relaxed_in": "r²SCAN", "starting_structure": "a guess, made by putting other elements into a known structure and scaling its cell"}, "ground_state": {"method": "r²SCAN", "program": "dft", "energy_above_hull_meV_per_atom": 45, "magnetic_order": "none"}, "notes_on_the_results": {"notes": ["At Y1, Y2 and Sn, a coarser mesh of k-points may change the gradient by up to a quarter, or by 0.04 × 10²¹ V/m² where it is small.", "Where the asymmetry is near 1, Vzz's sign and axis say little."]}, "run_times": {"this_property": ["r²SCAN single point with electric field gradients, 2 runs (12 atoms): 7 s (320 k-points) and 16 s (648 k-points) on 16 vCPUs (AMD EPYC)."]}}